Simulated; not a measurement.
{"formula": "Rb2AgF5", "space_group": "P4/mmm", "property": "phonon spectrum", "method": {"name": "harmonic phonons by finite displacements in r²SCAN", "program": "The DFT code for the forces and phonopy 4.13 for the interpolation, with our own scripts for the force constants and sums", "known_error": "In our tests of r²SCAN on magnetic insulators, mostly with a U, the highest optical frequency at Γ, without any longitudinal shift, was typically 1% from the measured one and at worst 35% (17 crystals), and the entropy, which lacks the spins' part, up to 22% too low (4)."}, "notes": ["The force constants are from frozen waves at 6 distinct wavevectors, on a superlattice that is at least 8 Å across.", "The LO–TO splitting is from Born charges and ε∞ found by perturbation theory with PBEsol+U, on the crystal as relaxed in PBEsol+U, with a U of 5 eV on Ag, so the longitudinal modes and the highest frequency are less sure than the rest.", "The optical frequencies at Γ are without the shift of the longitudinal modes.", "On a superlattice under 10 Å across the displacements may be off by 5% or more, since it has few of the long waves on which they rest.", "The sums over the modes are given whether or not the crystal survives to each temperature, and leave out anharmonicity, thermal expansion and the spins' part.", "An instability between the calculated wavevectors could be missed, as could a weak one to a uniform strain.", "The Debye temperature is that of a Debye spectrum with the same mean frequency, and can lie far from the usual one, which rests on the sound waves.", "The dispersion's lines are in the reciprocal axes of the conventional cell, and run from Γ up to the wave that doubles the primitive cell. A point with * is interpolated, which is least sure for the lowest branches, and can make a real mode imaginary. At ζ = 0 the longitudinal modes have their shift for that direction. On a superlattice under 10 Å across, a low mode with * can be off by half or more, as one was in our test of HfVGe.", "The remaining notes are on the crystal's structure and ground state.", "r²SCAN can choose the wrong magnetic order, or give one to a crystal that really has none."], "caution": "The crystal's structure or ground state is in some doubt; see the notes after the results.", "structure": {"cell": {"a": 6.241, "c": 4.093}, "sites": [["Rb", "2e", 0, 0.5, 0.5], ["Ag", "1a", 0, 0, 0], ["F", "1b", 0, 0, 0.5], ["F", "4j", 0.2331, 0.2331, 0]], "relaxed_in": "r²SCAN", "starting_structure": "a calculated one from the Alexandria database"}, "values": {"has_imaginary_modes": false, "highest_frequency_cm-1": 579, "optical_frequencies_at_gamma_cm-1": [55, 58, 58, 78, 81, 98, 98, 127, 127, 145, 173, 173, 195, 212, 212, 215, 322, 430, 457, 457, 561], "highest_longitudinal_frequency_at_gamma_cm-1": 579, "frequencies_at_zone_boundary_cm-1": {"M": [21, 53, 53, 54, 72, 72, 73, 75, 99, 110, 124, 124, 150, 174, 182, 182, 197, 224, 224, 350, 422, 466, 466, 561], "X": [26, 28, 47, 48, 53, 72, 82, 91, 98, 98, 124, 127, 147, 170, 183, 196, 211, 211, 226, 331, 426, 449, 487, 561], "A": [31, 63, 65, 65, 73, 73, 75, 84, 98, 98, 100, 145, 157, 178, 188, 188, 202, 202, 282, 342, 404, 424, 454, 454], "Z": [40, 40, 56, 56, 75, 80, 82, 82, 82, 82, 98, 157, 172, 186, 186, 187, 191, 191, 295, 321, 416, 426, 454, 454], "R": [46, 50, 53, 68, 75, 80, 80, 81, 88, 89, 99, 156, 157, 183, 186, 186, 193, 203, 287, 329, 409, 425, 446, 466]}, "dispersion_cm-1": {"(ζ, 0, 0)": {"ζ = 0": [0, 0, 0, 55, 58, 60, 78, 81, 98, 121, 127, 127, 145, 173, 180, 195, 212, 215, 218, 322, 430, 457, 479, 561], "ζ = 1/8*": [8, 10, 20, 55, 56, 61, 77, 82, 98, 119, 127, 127, 146, 172, 181, 195, 212, 214, 220, 323, 429, 456, 481, 561], "ζ = 1/4*": [16, 19, 36, 53, 54, 66, 75, 86, 98, 113, 126, 127, 146, 172, 182, 195, 211, 212, 223, 327, 428, 453, 483, 561], "ζ = 3/8*": [23, 26, 45, 49, 54, 73, 75, 90, 98, 105, 124, 127, 147, 171, 182, 196, 211, 211, 225, 330, 426, 450, 486, 561], "ζ = 1/2": [26, 28, 47, 48, 53, 72, 82, 91, 98, 98, 124, 127, 147, 170, 183, 196, 211, 211, 226, 331, 426, 449, 487, 561]}, "(ζ, ζ, 0)": {"ζ = 0": [0, 0, 0, 55, 58, 60, 78, 81, 98, 121, 127, 127, 145, 173, 180, 195, 212, 215, 218, 322, 430, 457, 479, 561], "ζ = 1/8*": [14, 19, 23, 55, 55, 63, 76, 84, 95, 119, 127, 127, 146, 173, 181, 195, 207, 219, 219, 326, 428, 458, 478, 561], "ζ = 1/4*": [28, 30, 45, 53, 54, 69, 71, 89, 91, 115, 125, 126, 148, 172, 182, 196, 198, 222, 222, 335, 425, 461, 474, 561], "ζ = 3/8*": [26, 41, 53, 63, 63, 64, 74, 82, 97, 111, 124, 124, 150, 172, 182, 188, 197, 223, 224, 345, 423, 464, 469, 561], "ζ = 1/2": [21, 53, 53, 54, 72, 72, 73, 75, 99, 110, 124, 124, 150, 174, 182, 182, 197, 224, 224, 350, 422, 466, 466, 561]}, "(0, 0, ζ)": {"ζ = 0": [0, 0, 0, 55, 58, 58, 81, 88, 98, 98, 127, 127, 145, 173, 173, 205, 212, 212, 215, 322, 430, 457, 457, 579], "ζ = 1/8*": [19, 19, 47, 57, 57, 61, 80, 94, 94, 96, 122, 122, 147, 174, 174, 209, 209, 210, 214, 322, 425, 456, 456, 566], "ζ = 1/4*": [33, 33, 58, 58, 71, 78, 81, 87, 87, 105, 105, 123, 152, 178, 178, 198, 201, 201, 236, 321, 418, 455, 455, 525], "ζ = 3/8*": [39, 39, 60, 60, 76, 78, 81, 81, 88, 88, 94, 156, 157, 183, 183, 190, 195, 195, 270, 321, 417, 454, 454, 464], "ζ = 1/2": [40, 40, 56, 56, 75, 80, 82, 82, 82, 82, 98, 157, 172, 186, 186, 187, 191, 191, 295, 321, 416, 426, 454, 454]}}, "density_of_states": {"bin_width_cm-1": 40, "percent_of_modes": [5, 20, 20, 9, 15, 9, 1, 0, 4, 0, 5, 9, 1, 1, 1]}, "mean_frequency_cm-1": 186, "mean_frequency_by_element_cm-1": {"Rb": 68, "Ag": 201, "F": 230}, "debye_temperature_of_the_mean_frequency_K": 357, "widest_gap_cm-1": 54, "branch_groups": [{"branches": 19, "range_cm-1": [0, 295], "kinetic_energy_percent": {"F": 56, "Rb": 32, "Ag": 12}}, {"branches": 1, "range_cm-1": [321, 350], "kinetic_energy_percent": {"F": 100}}, {"branches": 4, "range_cm-1": [404, 579], "kinetic_energy_percent": {"F": 84, "Ag": 16}}], "zero_point_energy_meV_per_atom": 34.6, "vibrational_free_energy_meV_per_atom": {"50 K": 33, "100 K": 28, "200 K": 6, "298 K": -27, "600 K": -168, "1000 K": -414}, "vibrational_entropy_J_per_K_mol_atoms": {"50 K": 6.0, "100 K": 14.7, "200 K": 27.4, "298 K": 36.1, "600 K": 52.6, "1000 K": 65.2}, "isochoric_heat_capacity_J_per_K_mol_atoms": {"50 K": 9.3, "100 K": 15.6, "200 K": 20.8, "298 K": 22.7, "600 K": 24.3, "1000 K": 24.7}, "isochoric_specific_heat_at_298_K_J_per_g_K": 0.486, "mean_on_site_force_constant_N_per_m": {"Rb": 26, "Ag": 414, "F": 81}, "rms_displacement_along_one_axis_at_298_K_Å": {"Rb": 0.171, "Ag": 0.108, "F": 0.166}, "rms_displacement_along_one_axis_at_0_K_Å": {"Rb": 0.058, "Ag": 0.039, "F": 0.077}, "rms_displacement_by_axis_at_298_K_Å": {"Rb": {"c": 0.146, "perpendicular to c": 0.183}, "Ag": {"c": 0.088, "perpendicular to c": 0.117}, "F": {"c": 0.166, "perpendicular to c": 0.166}}}, "ground_state": {"method": "r²SCAN", "program": "dft", "energy_above_hull_meV_per_atom": 18, "magnetic_order": "antiferromagnetic"}, "notes_on_the_results": {"notes": ["The zone's boundary is listed only where a wave doubles the cell. The softest mode there has 90% of its kinetic energy on Rb, and moves the atoms mostly perpendicular to c. Rb moves furthest.", "The forces are those of its calculated antiferromagnetic order at 0 K.", "The remaining notes are on the crystal's structure and ground state.", "Without a U, the gap in r²SCAN of a compound with moments on an open d shell can be several times too narrow."]}, "run_times": {"this_property": ["r²SCAN single point, 28 runs (spin-polarised): from 19 s (16 atoms, 192 k-points) to 3.2 min (32 atoms, 96 k-points) on 16 vCPUs, summing to 28 min.", "PBEsol+U single point, 3 runs (16 atoms, spin-polarised): from 8 s (3×3×3 k-mesh) to 23 s (6×6×6 k-mesh) on 4 vCPUs (Intel Xeon), summing to 45 s.", "PBEsol+U relaxation (16 atoms, 4×4×4 k-mesh, spin-polarised, 6 steps): 10 s on 16 vCPUs (Intel Xeon).", "PBEsol+U single point with band energies, 3 runs (16 atoms, 5×5×5 k-mesh, spin-polarised): from 12 s (bands at 44 k-points) to 42 s (bands at 62 k-points) on 16 vCPUs (Intel Xeon), summing to 66 s.", "PBEsol+U DFPT permittivity and Born charges with their ground state (16 atoms, 5×5×5 k-mesh, 8×8×8 k-mesh for the field's response in a reduced basis, spin-polarised): 3.7 min on 16 vCPUs (Intel Xeon).", "phonopy, phonon spectrum and thermal properties from given force constants (8 atoms): 2 s on 4 vCPUs (AMD EPYC).", "phonopy, phonon density of states from given force constants (8 atoms): 2 s on 4 vCPUs (AMD EPYC).", "phonopy, phonon dispersion from given force constants (8 atoms): 2 s on 4 vCPUs (AMD EPYC).", "Together these used 8.8 vCPU-hours."]}}